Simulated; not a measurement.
{"formula": "Pd2CrSe6", "space_group": "C2/m", "property": "plasma frequency and Fermi velocity", "method": {"name": "r²SCAN+rVV10", "program": "The DFT code and BoltzTraP2 26.3.1", "known_error": "In our tests on 28 metals, its plasma frequencies missed the measured ones by 13% in the median and were mostly too high, most of all in the magnets Fe and FeSn, at 1.7 and 2.6 times the measured."}, "notes": ["BoltzTraP2 interpolated the bands from 295 irreducible k-points. The sums over the Fermi surface are at 300 K, without spin–orbit coupling. The plasma frequency is Drude's, unscreened. All electrons are taken to have one mean free path λ, which isn't calculated. Correlations that make electrons heavier are left out.", "These are the figures of the magnetic order that is given, and can change much with that order.", "The remaining notes are on the crystal's structure and ground state.", "Without a U, r²SCAN+rVV10 can turn an insulating sulfide or selenide with moments into a metal, as r²SCAN did GaV₄S₈ in our tests, though most such metals had no gap in HSE06 either.", "r²SCAN+rVV10 can give a metal moments that are too large, or that the real one lacks, and can choose the wrong order."], "caution": "The crystal's structure or ground state is in some doubt; see the notes after the results.", "values": {"plasma_frequency_eV": 2.45, "rms_fermi_velocity_1e5_m_per_s": 4.32, "resistivity_times_mean_free_path_1e-16_ohm_m2": 38.7, "lowest_plasma_frequency_eV": 1.43, "highest_plasma_frequency_eV": 2.92, "resistivity_times_mean_free_path_along_best_axis_1e-16_ohm_m2": 29.0, "resistivity_times_mean_free_path_along_worst_axis_1e-16_ohm_m2": 87.3, "spin_polarisation_of_current_percent": 8}, "structure": {"cell": {"a": 10.995, "b": 3.759, "c": 11.061, "beta": 122.23}, "sites": [["Pd", "4i", 0.3348, 0, 0.6694], ["Cr", "2a", 0, 0, 0], ["Se", "4i", 0.0996, 0, 0.4354], ["Se", "4i", 0.2395, 0, 0.2318], ["Se", "4i", 0.4278, 0, 0.0998]], "relaxed_in": "r²SCAN+rVV10", "starting_structure": "a calculated one from the Alexandria database"}, "ground_state": {"method": "r²SCAN+rVV10", "program": "dft", "energy_above_hull_meV_per_atom": 44, "magnetic_order": "ferromagnetic", "kind_of_order_is_decided_in_this_method": false}, "notes_on_the_results": {"notes": ["The plasma frequency is 2.92 eV along b, 2.73 at 5° from [10−1] and 1.43 at 5° from [101], with a root mean square of 2.45.", "The resistivity times λ is 29.0 × 10⁻¹⁶ Ω m² along b, 31.6 at 4° from [10−1] and 87.3 at 4° from [101], with a harmonic mean of 38.7.", "The mean plasma frequency is 1.80 eV for the majority spin and 1.66 eV for the minority spin, which add in squares. In these sums the two spins have 0.17 and 0.09 states per eV and atom, with root-mean-square velocities of 3.93 and 4.98 × 10⁵ m/s. With one relaxation time, the current's spin polarisation is 8%, in favour of the majority spin.", "The remaining notes are on the crystal's structure and ground state.", "The magnetic order is undecided, since the lowest states are too close to rank with confidence."]}, "run_times": {"this_property": ["r²SCAN+rVV10 single point with band energies, 3 runs (9 atoms, 784 k-points, spin-polarised): from 38 s (bands at 134 k-points) to 53 s (bands at 320 k-points) on 16 vCPUs (AMD EPYC), summing to 2.3 min.", "BoltzTraP2, band interpolation and Boltzmann transport, 2 runs (9 atoms): 4 s (9 bands, 134 irreducible k-points) and 5 s (10 bands, 295 irreducible k-points) on 4 vCPUs (AMD EPYC).", "Together these used 38 vCPU-minutes."]}}